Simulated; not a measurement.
{"formula": "Cs3KBr4", "space_group": "Cmmm", "property": "relaxed structure and formation energy", "method": {"name": "r²SCAN+rVV10", "program": "dft"}, "notes": ["A learned potential took the relaxation's first steps, and DFT finished it. No distortion of lower symmetry was looked for, except any that an order of spins or orbitals brings, so the crystal may be unstable against one.", "The hull is built from a list of measured and predicted phases of these elements, in the same method. Most of those were relaxed by a learned potential and then loosely by DFT, which in a few left the potential's cell as it was.", "A label such as Cs1 counts that element's sites, in the structure's order.", "The formation energy is relative to bcc Cs, bcc K and solid Br₂.", "Our list of phases has no other structure of this formula, so none was compared.", "The gap of a halide in r²SCAN+rVV10 is typically 25 to 35% too narrow, by our tests."], "values": {"formation_energy_eV_per_atom": -1.993, "energy_above_hull_meV_per_atom": 46, "cohesive_energy_eV_per_atom": 3.14, "band_gap_eV": 4.79, "gap_is_direct": true, "least_direct_gap_eV": 4.79, "density_g_per_cm3": 3.56, "volume_Å3_per_atom": 44.11, "magnetic_order": "none", "dimensions_of_bonding": 3, "is_polar": false, "nearest_neighbours_Å": {"K–Br": 3.39, "Cs–Br": 3.54}, "neighbours": {"Cs1": "6 Br (4 at 3.67 and 2 at 3.68 Å) [CsBr₆ octahedron, angles 86 to 94°]", "Cs2": "6 Br at 3.54 Å [CsBr₆ octahedron, angles 86 to 94°]", "K": "6 Br (2 at 3.39 and 4 at 3.41 Å) [KBr₆ octahedron, angles 86 to 94°]", "Br1": "2 K at 3.41 Å and 4 Cs (2 at 3.54 and 2 at 3.67 Å)", "Br2": "1 K at 3.39 Å and 5 Cs (4 at 3.54 and 1 at 3.68 Å)"}, "lowest_mixture_of_other_formulas": [{"formula": "CsBr", "space_group": "Pm-3m", "share_of_atoms": 0.75, "formation_energy_eV_per_atom": -2.06, "structure_is_from": "the Materials Project"}, {"formula": "KBr", "space_group": "Fm-3m", "share_of_atoms": 0.25, "formation_energy_eV_per_atom": -1.979, "structure_is_from": "the Materials Project"}], "energy_above_that_mixture_meV_per_atom": 46}, "structure": {"cell": {"a": 10.029, "b": 14.131, "c": 4.98}, "sites": [["Cs", "2a", 0, 0, 0], ["Cs", "4f", 0.25, 0.25, 0.5], ["K", "2b", 0.5, 0, 0], ["Br", "4h", 0.2682, 0, 0.5], ["Br", "4i", 0, 0.2603, 0]], "relaxed_in": "r²SCAN+rVV10", "before_relaxation": {"source": "a calculated one from the Alexandria database", "space_group": "Cmmm", "cell": {"a": 10.239, "b": 14.412, "c": 5.099}, "sites": [["Cs", "2a", 0, 0, 0], ["Cs", "4f", 0.25, 0.25, 0.5], ["K", "2b", 0.5, 0, 0], ["Br", "4h", 0.2654, 0, 0.5], ["Br", "4i", 0, 0.2592, 0]]}}, "notes_on_the_results": {"notes": ["The relaxed crystal is itself among the listed phases, one from Alexandria.", "No moments survive from a start with parallel spins.", "The band gap is direct, at Γ. The valence bands are as high at the zone-boundary point k = (0, 1, 0.5), to within 0.01 eV. Here k is in the reciprocal axes of the conventional cell."], "on_the_method": {"known_error": "On compounds with a large volume per atom in our tests, it missed measured formation enthalpies by 0.06 eV per atom and volumes by 1.7% on average. Its competing phases and elements may have used any of our builds. Put on one zero, their energies agreed within 0.13 meV per atom in nine of ten, but about one magnetic run in fifty ended in another state."}}, "run_times": {"relaxation_and_ground_state": ["The learned potential PET-MAD, first guess at the structure, which DFT may not use (8 atoms): 14 s on 4 vCPUs (AMD EPYC).", "r²SCAN+rVV10 single point (8 atoms, 32 k-points, spin-polarised): 11 s on 4 vCPUs (Intel Xeon).", "r²SCAN+rVV10 relaxation (8 atoms, 32 k-points, 5 steps): 20 s on 4 vCPUs (Intel Xeon).", "r²SCAN+rVV10 relaxation (8 atoms, 120 k-points, 2 steps): 4 s on 16 vCPUs (AMD EPYC).", "r²SCAN+rVV10 single point with band energies, 2 runs (8 atoms, 32 k-points): 8 s (bands at 8 k-points) and 28 s (bands at 45 k-points) on 4 vCPUs (Intel Xeon).", "Together these used 6.5 vCPU-minutes."]}}